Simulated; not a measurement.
{"formula": "Ta7V6", "space_group": "R-3m", "property": "electric field gradients and quadrupole couplings", "method": {"name": "r²SCAN", "program": "dft", "known_error": "In our tests on 74 crystals, 83 quadrupole couplings of various elements lay typically 10% from the measured ones, and within 25% four times in five, though small ones can be far off."}, "notes": ["The gradients are for atoms at rest. Vzz is the tensor's principal value of largest size. A coupling is the size of eQVzz/h, for the isotope's tabulated quadrupole moment Q (Stone, IAEA, INDC(NDS)-0833, 2021). A site's number counts its element's sites in the structure's order.", "Spin–orbit coupling is left out, which can move the gradients at and beside Ta. In our tests it moved some heavy elements' by next to nothing, and Bi's in Bi₂Se₃ by over half."], "caution": "Some of these results are doubtful; see the notes after them.", "structure": {"cell": {"a": 5.056, "c": 28.184}, "sites": [["Ta", "3a", 0, 0, 0], ["Ta", "6c", 0, 0, 0.1674], ["Ta", "6c", 0, 0, 0.352], ["Ta", "6c", 0, 0, 0.4548], ["V", "18h", 0.1637, 0.8363, 0.7429]], "relaxed_in": "r²SCAN", "starting_structure": "a calculated one from the Open Quantum Materials Database"}, "values": {"sites": {"Ta1": {"Vzz_1e21_V_per_m2": 39.5, "asymmetry": 0.0, "isotope": "181Ta", "quadrupole_coupling_size_MHz": 3027, "highest_NQR_line_MHz": 649}, "Ta2": {"Vzz_1e21_V_per_m2": -8.91, "asymmetry": 0.0, "isotope": "181Ta", "quadrupole_coupling_size_MHz": 683, "highest_NQR_line_MHz": 146}, "Ta3": {"Vzz_1e21_V_per_m2": 6.19, "asymmetry": 0.0, "isotope": "181Ta", "quadrupole_coupling_size_MHz": 474, "highest_NQR_line_MHz": 102}, "Ta4": {"Vzz_1e21_V_per_m2": 41.4, "asymmetry": 0.0, "isotope": "181Ta", "quadrupole_coupling_size_MHz": 3172, "highest_NQR_line_MHz": 680}, "V": {"Vzz_1e21_V_per_m2": 2.53, "asymmetry": 0.23, "Vzz_axis": "at 33° to its shortest bond (to V)", "isotope": "51V", "quadrupole_coupling_size_MHz": 3.18, "highest_NQR_line_MHz": 0.678}}}, "ground_state": {"method": "r²SCAN", "program": "dft", "energy_above_hull_meV_per_atom": 38, "magnetic_order": "none"}, "notes_on_the_results": {"notes": ["By Löwdin's projections, V's d orbitals hold 3.99 electrons, and dxy + dx²−y² − (dxz + dyz)/2 − dz² is −0.16, with z along the axis of Vzz. These counts move charge from anions to cations, so they compare only between sites with like neighbours, and to about 0.03 electron. A positive imbalance makes Vzz more positive, but uneven p orbitals, which aren't counted, often outweigh it.", "At Ta1, Ta2, Ta3 and Ta4, a coarser mesh of k-points may change the gradient by up to a quarter, or by 0.04 × 10²¹ V/m² where it is small."]}, "run_times": {"this_property": ["r²SCAN single point with electric field gradients (13 atoms, 1,323 k-points): 14 s on 16 vCPUs (AMD EPYC).", "r²SCAN single point with electric field gradients (13 atoms, 500 k-points): 21 s on 4 vCPUs (AMD EPYC).", "r²SCAN single point (13 atoms, 500 k-points): 28 s on 4 vCPUs (AMD EPYC).", "Together these used 7.0 vCPU-minutes."]}}